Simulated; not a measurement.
{"material": "amorphous SiO₂/largely crystalline HfO₂ with an oxide layer of Nd", "family": "dipole layers between amorphous silica and largely crystalline hafnia", "design": {"dopant": "Nd", "codopant": null, "share": 50}, "added_cations_1e14_per_cm2": {"Nd": 7.26}, "method": "Learned potentials made this structure. NEP89 quenched the two films, and PET-MAD relaxed them, and then, with every mass set to 25 u, melted the middle of the stack at 5000 K, held it at 3200 K for 4.5 ps, cooled it to 1400 K in 9 ps and then to 100 K, and relaxed it. r²SCAN in our DFT code at 500 eV (PAW, Γ point, dipole correction) then relaxed it for up to 12 steps, towards 0.12 eV/Å. Atoms tagged 0 stayed where the potentials put them, and those tagged 2 moved as one body. The undoped stacks' and crystalline oxides' values were calculated beforehand in our DFT code, with the same PAW files. A threshold shift is the vacuum step of a blank, which is the same stack with a layer of HfO₂, less this stack's. The learned potential is poor for open 4f shells, so it melted La in place of Nd, and only the DFT relaxation tells the two apart. There Nd is trivalent, with its 4f electrons held in the core, so their levels are left out of the gap.", "check_against_measurements": {"summary": "This method missed its check against measured shifts twice. At first, against the stack with no layer, only three of La, Al, Y, Mg and Sc had the right sign, where four were asked. The blank was brought in after that, and Ti, Ta, Sr and three lanthanides were tried, the last with Y standing in for them in the melt. Differences between layers were then 0.32 V off (root mean square), where 0.25 was allowed and predicting no change gives 0.44. Against the blank, ten of the 11 shifts were too negative, and two of the three measured as positive weren't reproduced. The most negative shift was about twice the largest reported for it, and for the four new elements with negative measured shifts, differences were no better than predicting none. So the check supports a large change's direction, and not its size. Most measured doses are unknown, and two values are inferred from abstracts. The other elements, and the gap, thickness and energy, are unchecked.", "properties": {"threshold shift": {"bar": "missed, with differences between layers 0.32 V off, where 0.25 was allowed and predicting no change gives 0.44, and two of three measured positive shifts not reproduced", "least_change_taken_as_resolved": "0.75 V"}}}, "limits": "There is no silicon channel, gate metal or fixed charge, and the layer was put at the interface by hand. The potentials have no explicit long-range electrostatics. PET-MAD's energies favour large dipoles more than r²SCAN's do, so it probably exaggerates differences between layers. The slab's free faces can set its gap. The melt's height is fixed by an assumed volume for each oxide, which the added thickness mostly repeats.", "caution": "Some of these results are doubtful; see the notes after them.", "zero_of_the_shifts": "The blank only adds HfO₂ to HfO₂, which should shift nothing, yet its vacuum step lies 0.26 ± 0.05 V from that of the stack with no layer, for an unknown cause. So the zero of these shifts is unsure by about that much, and those from the blank were mostly more negative than the measured ones.", "cells": 127, "threshold_shift_V": {"mean": -0.508, "standard_error": 0.069}, "added_thickness_angstrom": {"mean": 2.702, "standard_error": 0.022}, "slab_gap_r2SCAN_plus_HSE06_opening_eV": {"mean": 4.912, "standard_error": 0.052}, "energy_per_cation_from_crystalline_oxide_eV": {"mean": -0.358, "standard_error": 0.028}, "single_cells_shifts_V": [0.84, -0.42, -0.62, -1.36, 0.77, 0.03, -1.48, -1.81, -1.57, -0.08, -0.96, -1.39, 0.02, 0.04, -0.5, -2.27, -1.72, 0.23, 1.07, -1.65, -0.59, -0.15, -0.26, -2.58, -0.95, -0.94, -0.05, -1.89, -0.67, -0.43, -0.83, 0.34, 0.29, -0.19, -0.64, -0.05, -0.25, 0.72, -0.8, -0.25, 0.19, 0.19, -0.36, -0.74, 0.88, -0.05, 0.2, 0.44, 0.29, -0.37, 0.26, 0.22, -1.39, -0.27, -0.66, 0.08, 0.06, 0.22, -0.65, 0.64, 0.54, -1.12, -0.54, -0.35, -1.02, -1.05, 0.1, -0.81, -1.0, -0.87, -0.07, 0.07, 0.07, -0.86, -1.14, 0.48, -0.53, -0.85, -1.02, -0.79, 0.05, -0.41, -0.73, -0.6, -0.99, -0.31, 0.95, -0.89, -2.19, -0.44, -1.63, -0.45, -0.25, -0.37, -0.77, -1.24, 0.78, -1.71, -0.68, 0.16, -2.36, -0.91, -1.2, -0.8, -1.73, -1.74, -0.93, -0.74, -0.47, -0.03, -1.89, 0.19, -0.4, -0.1, -1.84, 1.39, -1.23, -0.41, 0.91, -0.93, -0.41, -0.54, -1.05, 0.73, -0.33, -0.57, -0.81], "report": "Means over 127 cells, each ± its standard error. Learned potentials melted, quenched and relaxed them, and r²SCAN relaxed their middles further.\nLeft out: 1 because an atom of the melt reached an outer face.\nThreshold shift from the blank: −0.51 ± 0.07 V. Single cells scatter by 0.78 V, with quartiles of −0.95, −0.47 and +0.04 V.\nThat is a dipole of −0.19 ± 0.03 D for each added cation, counted positive where the hafnia's side is positive.\nFrom the stack with no layer, the shift would be −0.24 ± 0.08 V. The check against measurements didn't settle which zero is better.\nFormal ionic charges on the same atoms, with no electronic screening, would give −0.64 ± 0.35 V from the blank.\nIn 4 of the cells, HSE06 at fixed atoms moves the shift by +0.02 ± 0.02 V. That isn't included.\nNo measured shift was compared for Nd.\nNd: effective coordination number 5.4, with Nd–O bonds of 2.39 Å. Of its oxygens, 49% also bind Si and 56% Hf. Its depths have a standard deviation of 2.1 Å.\nAgainst the stack with no layer, Si–O–Si bridges change by −2.9 ± 0.2 a cell, and oxygens on just one Si by +6.0 ± 0.4. Against the blank, whose HfO₂ itself opens about two bridges, they change by −0.9 ± 0.2 and +1.9 ± 0.4.\nThickness added to the stack with no layer: +2.70 ± 0.02 Å. The melt was held 2.91 Å taller, by an assumed 40.1 Å³ for each added cation with its oxygen, so this thickness mostly repeats an input.\nGap of the whole slab: 4.91 ± 0.05 eV, against 5.09 in the blank. It is r²SCAN's mean of 3.91 eV, plus the 1.00 eV that HSE06 adds in 4 of the cells.\nIn r²SCAN the highest filled state lies 95% on O, with 26% in the two unmelted outer layers. In r²SCAN the lowest empty state lies 48% on O, 37% on Hf, 11% on Nd, with 55% in the two unmelted outer layers. A state's shares are as our DFT code divides it among the atoms, and another division would give other shares.\nEnergy to take in a cation from Nd₂O₃ (space group 206, relaxed in r²SCAN in VASP): −0.36 ± 0.03 eV. It includes what the fast quench leaves in the glass.\nThe learned potential is poor for open 4f shells, so it melted La in place of Nd, and only the DFT relaxation tells the two apart. There Nd is trivalent, with its 4f electrons held in the core, so their levels are left out of the gap.\nr²SCAN's root mean square force on the melted atoms was 0.30 eV/Å before it relaxed them. The largest force left in a cell has a median of 0.11 eV/Å, and is at most 2.24.", "notes_on_the_results": {"known_limit": "Where our DFT code holds a lanthanide's 4f shell in the core, it uses pslibrary's PAW files with an added f projector. That projector was set by agreement with VASP, so a repeat in VASP isn't wholly independent. "}, "run_times": ["melt and quench of 2 cells with the learned potential PET-MAD, 64 runs (164 atoms): 2,869 to 5,592 s each on 4 vCPUs (AMD EPYC, Intel Xeon).", "r²SCAN relaxation in our DFT code, 127 runs (164 atoms): 146 to 1,504 s each on 16 vCPUs (AMD EPYC, Intel Xeon).", "HSE06 single point in our DFT code, 4 runs (164 atoms): 504 to 680 s each on 16 vCPUs (AMD EPYC, Intel Xeon)."]}